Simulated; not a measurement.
{"formula": "Mg5Pd10Si16", "space_group": "F-43m", "property": "Seebeck coefficient against doping and temperature", "of": {"carriers": "holes"}, "method": {"name": "Boltzmann equation at a constant relaxation time, on r²SCAN's bands with spin–orbit coupling", "program": "The DFT code and BoltzTraP2 26.3.1", "known_error": "In our tests on six undoped semimetals at 300 K, it had the wrong sign in four, and missed the measured coefficients by 9 to 177 μV/K. In later tests with the DFT code on ScAs and WSi₂, whose bands overlap by over 1 eV, it had the right signs, and missed their small coefficients by up to 7 μV/K. Our only test on a doped crystal whose bands overlap by over 0.1 eV in r²SCAN was Cu₃SbSe₄, which is really a semiconductor, and there it missed measured coefficients by up to 340 μV/K."}, "notes": ["BoltzTraP2 interpolated the bands from 511 k-points that symmetry leaves distinct, and misses further points near the edges by about 2 meV.", "Each mass is that of one parabolic band with as many holes and the same conductivity or Seebeck coefficient. Those are of the holes alone, and count the undoped crystal's own among them.", "While one sign of carrier conducts, the coefficient depends on how the relaxation time changes with energy, and not on its length. The second set of values has scattering in proportion to the density of states, which in doped crystals missed measurements by more, nearly always falling short, and sometimes had the wrong sign. Among undoped semimetals it had the measured sign in CoSi, NbP, NbAs, TaAs and ScAs, but on r²SCAN's bands not in Fe₂VAl.", "Doping only moves the Fermi level in the static crystal's bands, which is crude at 10²¹ per cm³. Phonon drag and polarons are left out, and whether the crystal can be so doped or so heated isn't calculated."], "caution": "Some of these results are doubtful; see the notes after them.", "values": {"net_doping_per_cm3": [1e+18, 1e+19, 1e+20, 1e+21], "seebeck_coefficient_microvolt_per_K": {"300 K": [-73, -73, -70, 51], "600 K": [-51, -51, -48, 2], "900 K": [-44, -44, -43, -26]}, "seebeck_coefficient_with_scattering_by_density_of_states_microvolt_per_K": {"300 K": [-4, -3, 1, -15], "600 K": [-15, -15, -12, 28], "900 K": [9, 9, 12, 48]}, "conductivity_over_relaxation_time_1e18_per_ohm_m_s": {"300 K": [32, 31, 29, 29], "600 K": [38, 38, 37, 33], "900 K": [42, 42, 41, 37]}, "undoped_seebeck_coefficient_microvolt_per_K": {"300 K": -73, "600 K": -51, "900 K": -44}, "undoped_seebeck_coefficient_with_scattering_by_density_of_states_microvolt_per_K": {"300 K": -4, "600 K": -15, "900 K": 9}, "undoped_conductivity_over_relaxation_time_1e18_per_ohm_m_s": {"300 K": 32, "600 K": 38, "900 K": 42}, "undoped_carriers_of_each_sign_per_cm3": {"300 K": 3.6e+20, "600 K": 5.5e+20, "900 K": 7.9e+20}, "fermi_level_below_the_valence_band_top_eV": {"300 K": [0.33, 0.33, 0.34, 0.43], "600 K": [0.34, 0.34, 0.35, 0.42], "900 K": [0.34, 0.35, 0.35, 0.42]}, "conductivity_mass_in_electron_masses": {"300 K": [0.78, 0.78, 0.8, 1.0], "600 K": [0.95, 0.95, 0.97, 1.2], "900 K": [1.2, 1.2, 1.2, 1.5]}, "seebeck_mass_in_electron_masses": {"300 K": [0.67, 0.68, 0.76, 2.2], "600 K": [1.0, 1.0, 1.1, 1.3], "900 K": [0.94, 0.94, 0.95, 0.87]}, "highest_power_factor_over_relaxation_time_1e10_W_per_m_K2_s": {"300 K": 7.7, "600 K": 0.0088}, "doping_at_that_power_factor_per_cm3": {"300 K": 1e+21, "600 K": 1e+21}, "seebeck_coefficient_at_that_power_factor_microvolt_per_K": {"300 K": 51, "600 K": 2}, "overlap_of_these_bands_eV": 0.36}, "structure": {"cell": {"a": 12.579}, "sites": [["Mg", "4a", 0, 0, 0], ["Mg", "16e", 0.3464, 0.3464, 0.3464], ["Pd", "16e", 0.1271, 0.1271, 0.1271], ["Pd", "24f", 0.2637, 0, 0], ["Si", "16e", 0.5717, 0.5717, 0.5717], ["Si", "48h", 0.1838, 0.1838, 0.955]], "relaxed_in": "r²SCAN", "starting_structure": "a measured one from the Crystallography Open Database"}, "ground_state": {"method": "r²SCAN", "program": "dft", "energy_above_hull_meV_per_atom": 3, "magnetic_order": "none"}, "notes_on_the_results": {"notes": ["The undoped crystal's own electrons and holes change the coefficient by 10 μV/K or more up to 10²¹ per cm³ at 300 K, up to 10²¹ at 600 K and up to 10²¹ at 900 K, and the second set's often at heavier doping and lower temperature too. Those values, of which some even have their sign reversed, hang on the overlap, and on giving electrons and holes the same relaxation time. HSE06 gives these bands no gap.", "The bands have an overlap of 0.36 eV, against an overlap of 0.36 eV without spin–orbit coupling. A narrow gap or an overlap can change much with the method, and these results with it.", "Within 0.3 eV of their top, the valence bands have maxima at Γ (one valley).", "If the real crystal has a gap, even HSE06 may leave it too narrow or closed, since the structure was relaxed without one, which can move the bonds that set it.", "The undoped values hang on the overlap, and the coefficient above all on the assumption that electrons and holes have the same relaxation time. At 900 K the two sets disagree even in its sign, so the bands alone don't settle it.", "The highest power factor is sought among the dopings of 10¹⁷ to 10²¹ per cm³ that give the coefficient the carriers' own sign, and leave the Fermi level within 0.5 eV of the overlap. At 300 and 600 K it is still rising at one of those limits. At 900 K there is no such doping. At 300 and 600 K its coefficient is under 100 μV/K in size, so the carriers' own conduction of heat would leave a poor thermoelectric."]}, "run_times": {"this_property": ["r²SCAN+SOC single point with band energies, 6 runs (31 atoms, 5×5×5 k-mesh): from 58 s (bands at 10 k-points) to 4.6 min (bands at 104 k-points) on 16 vCPUs, summing to 22 min.", "BoltzTraP2, band interpolation and Boltzmann transport (31 atoms, 28 bands, 511 irreducible k-points): 13 s on 4 vCPUs (AMD EPYC).", "BoltzTraP2, band interpolation and search for valleys (31 atoms, 28 bands, 511 irreducible k-points): 10 s on 4 vCPUs (AMD EPYC).", "Together these used 5.8 vCPU-hours."]}}